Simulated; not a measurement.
{"formula": "K3Sr2PaO6", "space_group": "C2/m", "property": "orbital make-up of the electronic states", "method": {"name": "r²SCAN, with Löwdin's projections of the states", "program": "our DFT code", "known_error": "In our tests on 61 crystals, our DFT code and VASP agreed within 0.05 eV on a centre and 1 point on a share nine times in ten, but another choice of orbitals often changes a share by 10 to 60% of itself, and typically moves a centre by 0.1 eV, or by 0.3 for an early metal's d and 0.7 for a metal's p."}, "notes": ["Our DFT code projects the states on free atoms' orbitals, made orthogonal by Löwdin's method, and our own script averages over energy, so counts and shares are approximate.", "A shell's centre is the mean energy of the middle 80% of its filled states, over all its element's atoms, and its marks are the means around their 10% and 90% points. Its count includes its share of the bonds, so a formally empty shell has one too.", "What a shell has below the lowest energy that is counted, as in the 2s bands of N, O and F, is left out, so its count can be short.", "Energies are from the valence-band top, and states are counted down to −12 eV, or −17 for K 3p. A shell may have gaps between its marks, so its centre is a mean and needn't be a level. Weight in a distant band can pull a mark far out, and the centre too.", "In reality the 5f states of Pa are much changed by spin–orbit coupling and by correlation, which are left out, so their figures are only a rough guide.", "The shares of the highest filled and the lowest empty state are means over any states that are degenerate with them. Those within 0.3 eV can differ, since a flatter band nearby can outweigh that state.", "The rest of the states lies in shells that aren't named, such as most elements' outer s, or in no orbital, as between the atoms. Most metals' empty p shells aren't projected on, so their neighbours' counts and shares take in part of that weight.", "The empty d shell of Sr is projected on for the shares, and not for the counts.", "The d shells of Sr and Pa are wide enough to take in part of the neighbours' states, so their weight in the filled states can be too high.", "The remaining notes are on the crystal's structure and ground state.", "Few compounds of Pa have been made, so a missing competing phase is likelier than usual.", "Where empty 5f levels set the gap, that in r²SCAN can be far narrower than a hybrid functional's, and we haven't tested it against measurement.", "With spin–orbit coupling a gap in r²SCAN is usually too narrow, so it needn't be nearer the real one than the gap without."], "structure": {"cell": {"a": 6.317, "b": 10.929, "c": 6.547, "beta": 108.88}, "sites": [["K", "2a", 0, 0, 0], ["K", "4g", 0, 0.3315, 0], ["Sr", "4h", 0, 0.1666, 0.5], ["Pa", "2d", 0, 0.5, 0.5], ["O", "4i", 0.271, 0, 0.6928], ["O", "8j", 0.2121, 0.3527, 0.6945]], "relaxed_in": "r²SCAN", "starting_structure": "a calculated one from the Alexandria database"}, "values": {"filled_shells": {"K 3p": {"electrons_per_atom": 6.0, "centre_eV": -12.34, "lower_mark_eV": -12.6, "upper_mark_eV": -12.2}, "Pa 6d": {"electrons_per_atom": 1.7, "centre_eV": -2.01, "lower_mark_eV": -2.3, "upper_mark_eV": -1.5}, "Pa 5f": {"electrons_per_atom": 1.5, "centre_eV": -0.91, "lower_mark_eV": -1.4, "upper_mark_eV": -0.2}, "O 2p": {"electrons_per_atom": 5.0, "centre_eV": -1.07, "lower_mark_eV": -2.1, "upper_mark_eV": -0.2}}, "shares_within_0.3_eV_of_the_valence_band_top_percent": {"O 2p": 84, "Pa 5f": 4, "Sr 4d": 3, "the rest": 8}, "shares_within_0.3_eV_of_the_conduction_band_bottom_percent": {"Pa 5f": 93, "Sr 4d": 4, "O 2p": 1, "the rest": 2}, "shares_of_the_highest_filled_state_percent": {"O 2p": 84, "Pa 5f": 4, "Sr 4d": 2, "the rest": 10}, "shares_of_the_lowest_empty_state_percent": {"Pa 5f": 90, "Sr 4d": 7, "O 2p": 1, "the rest": 3}}, "ground_state": {"method": "r²SCAN", "program": "our DFT code", "energy_above_hull_meV_per_atom": 0, "magnetic_order": "none"}, "notes_on_the_results": {"notes": ["The highest energy at which K 3p holds most of the states is −12.11 eV, and the next band begins 9.60 eV above that."]}, "run_times": {"this_property": ["Our DFT code, r²SCAN single point with density of states, 2 runs (12 atoms, 100 k-points, 1,089-point k-mesh for the density of states): 16 to 53 s each on 16 vCPUs.", "Of these, the runs added for the analysis of the shells (methods run: r²SCAN) used 4.3 vCPU-minutes.", "Of these, the runs added for the analysis of the band edges (methods run: r²SCAN) used 14 vCPU-minutes.", "A calculation may also rest on runs that weren't added for it."]}}